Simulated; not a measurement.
{"formula": "Rb2MnF6", "space_group": "Fm-3m", "property": "magnetic ground state among collinear orders", "method": {"name": "r²SCAN+U (U = 1.7 eV on Mn)", "program": "dft", "known_error": "On oxides and halides with a U in our tests, it told rightly whether a magnet has a net moment or is an antiferromagnet in 158 of 184, missed measured ordered moments by 0.3 μB on average, and gave an order to 10 of 11 that really have none. Its competing phases and elements may have used one too. Put on one zero, their energies agreed within 0.13 meV per atom in nine of ten, but about one magnetic run in fifty ended in another state."}, "notes": ["The moments are spins alone, and a site's is that within a sphere whose radius is about 0.4 of its atom's shortest bond.", "In our tests on five chlorides and bromides, the gap in r²SCAN with a U was up to 1.5 eV too narrow. We have tested no fluoride, whose gap may be several eV too narrow."], "caution": "Some of these results are doubtful; see the notes after them.", "values": {"magnetic_order": "ferromagnetic", "kind_of_order_is_decided_in_this_method": false, "net_moment_μB_per_formula_unit": 3.0, "magnetisation_T": 0.23, "site_moments_μB": {"Mn": 2.5}, "list_of_orders": [{"order": "spins opposed in 2/3 of the Mn–Mn pairs at 5.99 Å", "energy_meV_per_magnetic_atom": -0.2}, {"order": "spins opposed in half of the Mn–Mn pairs at 5.99 Å", "energy_meV_per_magnetic_atom": -0.2}, {"order": "parallel spins", "energy_meV_per_magnetic_atom": 0}, {"order": "no moments", "energy_meV_per_magnetic_atom": 3944}]}, "structure": {"cell": {"a": 8.472}, "sites": [["Rb", "8c", 0.25, 0.25, 0.25], ["Mn", "4a", 0, 0, 0], ["F", "24e", 0.214, 0, 0]], "relaxed_in": "r²SCAN+U (U = 1.7 eV on Mn)", "starting_structure": "a measured one from the Crystallography Open Database"}, "ground_state": {"method": "r²SCAN+U", "program": "dft", "energy_above_hull_meV_per_atom": 0}, "notes_on_the_results": {"notes": ["By their coarse meshes of k-points, the list's energies can be several meV off.", "The lowest orders that were compared lie within 1 meV per magnetic atom of each other, so in this method the crystal would order only below about 10 K, if at all, unless other pairs of spins couple more strongly.", "The magnetic order is undecided, since the lowest states are too close to rank with confidence. One of them has opposed spins and no net moment, and the values are for another.", "No state is clearly lower than this one, of those found from four collinear starts. The list's distances and energies, per Mn, are from rougher runs with fewer k-points, on the structure relaxed from parallel spins. With the full k-points, and relaxed only where that promised a gain, the best other state lies 0.2 meV per Mn lower. That is so slight that parallel spins are shown by convention. The gap depends on the order: in r²SCAN+U and on the same k-points, another state, with opposed spins and no net moment, has a gap that is 0.06 eV wider. In the list, the state at +3944 is a metal."]}}